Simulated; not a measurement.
{"material": "amorphous NbSmO₄ on Ge", "family": "amorphous insulators on silicon, germanium and other cubic channels", "design": {"channel": "Ge", "host": "Sm", "guest": "Nb", "share": 0.5, "nitrogen": 0}, "what": "one periodic stack of amorphous NbSmO₄ and Ge(001), with two interfaces", "formula": "Nb20Sm20Ge88O96", "method": "A stack is periodic, with two abrupt interfaces on Ge(001), and has no native oxide, interlayer, hydrogen or fixed charge. The insulator has just enough extra anions to take the electrons of the faces' cut bonds. The insulator was melted and quenched between the faces by the learned potential PET-MAD, with every mass set to 25 u, under restraints that keep the channel whole, its back bonds free of anions, the anions apart and the film unpolarised. Then r²SCAN relaxed it for up to about eight steps at one k-point, with the channel's inner planes held, and lined up the two sides by the potentials at their atoms. The insulator's edges are medians over 6 cells of the glass alone, which PET-MAD quenched and r²SCAN relaxed. They are from PBE0 with 1/ε∞ of exact exchange, in one snapshot of PET-MAD's zero-point and 300 K vibrations. The channel's edges are HSE06's at r²SCAN's lattice, with the valence edge raised as spin–orbit coupling raises r²SCAN's. The code is our DFT code, but for the channel's lattice and spin–orbit shift and the glass's ε∞, which are VASP's.", "check_against_measurements": {"summary": "This method failed its check, against internal photoemission from one group on 12 channels and photoemission from seven groups on silicon. Between channels, a change in the insulator's conduction edge over the channel's valence edge was 0.68 eV off (root mean square), where 0.5 was allowed and predicting no change gives 0.70. A change of insulator was 0.69 eV off for electrons, against 0.64, and 0.87 for holes, against 0.92. Without silica, both were about twice as far off as predicting no change. Against internal photoemission, the conduction edges of insulators other than silica lay 0.5 eV too low on silicon, on average, and 0.5 eV too high on germanium. Barriers for holes were 0.7 eV too high on average, and Al₂O₃'s and HfO₂'s on silicon 0.9 to 2.3 eV too high. Nine of the alloy channels weren't compared, SiGe among them. The channel's gap, which the barrier for electrons subtracts, is unchecked, as are the density, the permittivity and the bonds.", "properties": {}}, "known_limit": "Where our DFT code holds a lanthanide's 4f shell in the core, it uses pslibrary's PAW files with an added f projector. That projector was set by agreement with VASP, so a repeat in VASP isn't wholly independent.", "caveats": ["The potential feels no long-range field, and it sets where the ions near the interface end up, and so the interface's dipole. Melting eight pairs again in r²SCAN moved their mean barriers by up to 0.7 eV, and the standard errors leave that out.", "A stack has a gap if r²SCAN gives it over 0.3 eV at its one k-point. The others are averaged in, and the mean is unsound if they are the majority.", "The learned potential treated Sm as Y. DFT has Sm with its 4f shell in the core, so the edges leave out any 4f levels.", "By our own rule, a cell is partly crystallised if its cations' strongest Bragg peak is over half a perfect crystal's. Glassy ones have 0.15 to 0.4 of it, and some lie between.", "The hybrid's gaps of these glasses can miss those of real films by about 2 eV either way. Silica's is 9.9 eV against a measured 8.9 (Afanas'ev and Stesmans, 2000)."], "this_stack": {"electron_barrier_ev": 1.862, "hole_barrier_ev": 2.962, "r2scan_gap_at_one_k_point_ev": 0.831}, "mean_of_all_stacks": {"electron_barrier_ev": 1.969, "hole_barrier_ev": 2.855, "percent_with_a_gap": 100.0}, "partly_crystallised": false, "strongest_bragg_peak_of_the_cations": 0.253, "mean_atom_of_the_channel_faces": {"bonds_to_insulator_anions": 2.062, "bonds_to_insulator_cations": 0.0, "bonds_along_the_face": 0.0, "share_with_under_four_bonds": 0.0}, "largest_force_left_ev_angstrom": 0.586, "quench_ps": 14.1, "structure_from_learned_potential": {"lattice_angstrom": [[11.361, 0.0, 0.0], [0.0, 11.361, 0.0], [0.0, 0.0, 33.394]], "sites_fractional": [["Ge", 0.0125, 0.0189, 0.4319], ["Ge", 0.2187, 0.2411, 0.4377], ["Ge", 0.0164, 0.5093, 0.4265], ["Ge", 0.2409, 0.7103, 0.4315], ["Ge", 0.521, 0.0112, 0.4268], ["Ge", 0.7471, 0.2166, 0.4312], ["Ge", 0.5101, 0.5189, 0.4272], ["Ge", 0.71, 0.7416, 0.4259], ["Ge", 0.125, 0.3683, 0.3843], ["Ge", 0.3723, 0.1352, 0.3918], ["Ge", 0.1283, 0.8709, 0.3919], ["Ge", 0.3724, 0.6182, 0.381], ["Ge", 0.6316, 0.3717, 0.3901], ["Ge", 0.8803, 0.1182, 0.3828], ["Ge", 0.6165, 0.8761, 0.3785], ["Ge", 0.8729, 0.6321, 0.3885], ["Ge", 0.9982, 0.2493, 0.3408], ["Ge", 0.2529, 0.0, 0.346], ["Ge", 0.0007, 0.7543, 0.3443], ["Ge", 0.2468, 0.4937, 0.3404], ["Ge", 0.4994, 0.2526, 0.3448], ["Ge", 0.7511, 0.9988, 0.3399], ["Ge", 0.4933, 0.7471, 0.3389], ["Ge", 0.7528, 0.4991, 0.3443], ["Ge", 0.125, 0.125, 0.2977], ["Ge", 0.375, 0.375, 0.2977], ["Ge", 0.125, 0.625, 0.2977], ["Ge", 0.375, 0.875, 0.2977], ["Ge", 0.625, 0.125, 0.2977], ["Ge", 0.875, 0.375, 0.2977], ["Ge", 0.625, 0.625, 0.2977], ["Ge", 0.875, 0.875, 0.2977], ["Ge", 0.0, 0.0, 0.2552], ["Ge", 0.25, 0.25, 0.2552], ["Ge", 0.0, 0.5, 0.2552], ["Ge", 0.25, 0.75, 0.2552], ["Ge", 0.5, 0.0, 0.2552], ["Ge", 0.75, 0.25, 0.2552], ["Ge", 0.5, 0.5, 0.2552], ["Ge", 0.75, 0.75, 0.2552], ["Ge", 0.125, 0.375, 0.2126], ["Ge", 0.375, 0.125, 0.2126], ["Ge", 0.125, 0.875, 0.2126], ["Ge", 0.375, 0.625, 0.2126], ["Ge", 0.625, 0.375, 0.2126], ["Ge", 0.875, 0.125, 0.2126], ["Ge", 0.625, 0.875, 0.2126], ["Ge", 0.875, 0.625, 0.2126], ["Ge", 0.0, 0.25, 0.1701], ["Ge", 0.25, 0.0, 0.1701], ["Ge", 0.0, 0.75, 0.1701], ["Ge", 0.25, 0.5, 0.1701], ["Ge", 0.5, 0.25, 0.1701], ["Ge", 0.75, 0.0, 0.1701], ["Ge", 0.5, 0.75, 0.1701], ["Ge", 0.75, 0.5, 0.1701], ["Ge", 0.125, 0.125, 0.1276], ["Ge", 0.375, 0.375, 0.1276], ["Ge", 0.125, 0.625, 0.1276], ["Ge", 0.375, 0.875, 0.1276], ["Ge", 0.625, 0.125, 0.1276], ["Ge", 0.875, 0.375, 0.1276], ["Ge", 0.625, 0.625, 0.1276], ["Ge", 0.875, 0.875, 0.1276], ["Ge", 0.0102, 0.9926, 0.0854], ["Ge", 0.246, 0.25, 0.084], ["Ge", 0.9966, 0.5029, 0.0844], ["Ge", 0.2515, 0.7515, 0.0827], ["Ge", 0.5032, 0.9993, 0.0838], ["Ge", 0.7495, 0.2482, 0.0857], ["Ge", 0.498, 0.5062, 0.0852], ["Ge", 0.7537, 0.7457, 0.0841], ["Ge", 0.1133, 0.3745, 0.043], ["Ge", 0.3729, 0.1219, 0.042], ["Ge", 0.1324, 0.8771, 0.0369], ["Ge", 0.391, 0.6419, 0.0402], ["Ge", 0.6229, 0.3765, 0.0454], ["Ge", 0.8834, 0.1211, 0.0486], ["Ge", 0.6345, 0.874, 0.0426], ["Ge", 0.8768, 0.6235, 0.0381], ["Ge", 0.9849, 0.2444, 0.0024], ["Ge", 0.2948, 0.973, 0.9951], ["Ge", 0.9817, 0.772, 0.9952], ["Ge", 0.255, 0.5024, 0.0092], ["Ge", 0.4723, 0.2789, 0.0049], ["Ge", 0.7789, 0.9876, 0.0044], ["Ge", 0.5316, 0.7583, 0.9921], ["Ge", 0.7291, 0.5053, 0.9981], ["O", 0.3248, 0.707, 0.4756], ["O", 0.0305, 0.0968, 0.7869], ["Sm", 0.8077, 0.33, 0.8403], ["Sm", 0.411, 0.0422, 0.7606], ["O", 0.9871, 0.6454, 0.7866], ["O", 0.9676, 0.1071, 0.6459], ["O", 0.2961, 0.8307, 0.6078], ["O", 0.5587, 0.8013, 0.6231], ["Sm", 0.2834, 0.5144, 0.5007], ["O", 0.2683, 0.6915, 0.8018], ["O", 0.4463, 0.0136, 0.6994], ["O", 0.1821, 0.3583, 0.8253], ["O", 0.1146, 0.7587, 0.8669], ["O", 0.0586, 0.0539, 0.8769], ["O", 0.7219, 0.4397, 0.7513], ["O", 0.6869, 0.8621, 0.5436], ["O", 0.6286, 0.619, 0.981], ["O", 0.4647, 0.8857, 0.5576], ["O", 0.2921, 0.0213, 0.9444], ["O", 0.132, 0.0597, 0.7076], ["Nb", 0.0822, 0.9638, 0.7475], ["O", 0.6548, 0.4957, 0.8669], ["Nb", 0.1208, 0.176, 0.6555], ["O", 0.6893, 0.2119, 0.6399], ["Nb", 0.1692, 0.665, 0.9137], ["O", 0.0177, 0.2037, 0.5301], ["O", 0.5354, 0.7491, 0.8456], ["O", 0.9305, 0.4354, 0.4628], ["O", 0.6964, 0.7568, 0.7257], ["O", 0.6489, 0.0944, 0.4478], ["O", 0.8755, 0.8941, 0.8689], ["O", 0.2234, 0.5494, 0.9599], ["Sm", 0.4256, 0.8943, 0.9105], ["Sm", 0.8067, 0.1199, 0.761], ["O", 0.4852, 0.579, 0.9102], ["O", 0.7704, 0.6939, 0.9003], ["O", 0.4764, 0.1389, 0.8218], ["O", 0.0652, 0.4602, 0.7528], ["O", 0.1271, 0.2846, 0.6944], ["O", 0.9122, 0.961, 0.7418], ["O", 0.7108, 0.0277, 0.7036], ["O", 0.4722, 0.9365, 0.4686], ["O", 0.5054, 0.6756, 0.6952], ["O", 0.2769, 0.5631, 0.7062], ["Sm", 0.8781, 0.7731, 0.7488], ["Nb", 0.4154, 0.5438, 0.6811], ["O", 0.4228, 0.6556, 0.5459], ["O", 0.5661, 0.4453, 0.5761], ["Nb", 0.904, 0.4863, 0.7688], ["O", 0.8545, 0.5098, 0.8225], ["O", 0.7217, 0.4543, 0.9452], ["Nb", 0.4249, 0.7447, 0.5937], ["O", 0.2736, 0.1184, 0.6421], ["O", 0.1137, 0.1287, 0.4492], ["Sm", 0.1648, 0.1438, 0.9192], ["Sm", 0.4721, 0.5521, 0.838], ["O", 0.2508, 0.5449, 0.8824], ["Nb", 0.1039, 0.4123, 0.8739], ["O", 0.2898, 0.7622, 0.9234], ["O", 0.2552, 0.1427, 0.548], ["Sm", 0.5753, 0.8749, 0.6896], ["O", 0.4175, 0.8794, 0.9834], ["Nb", 0.9293, 0.3365, 0.5111], ["O", 0.912, 0.3161, 0.7821], ["O", 0.5696, 0.6179, 0.7824], ["O", 0.2953, 0.4071, 0.5588], ["O", 0.521, 0.2195, 0.7295], ["Nb", 0.3399, 0.2605, 0.8297], ["Sm", 0.5157, 0.7798, 0.5007], ["O", 0.6927, 0.5484, 0.6654], ["Sm", 0.9166, 0.6939, 0.8484], ["O", 0.8161, 0.3606, 0.5482], ["O", 0.4095, 0.3753, 0.8654], ["Nb", 0.4244, 0.4097, 0.5963], ["O", 0.773, 0.7692, 0.8051], ["O", 0.7475, 0.9665, 0.6274], ["Sm", 0.4688, 0.1742, 0.662], ["Nb", 0.6343, 0.9517, 0.5874], ["O", 0.8643, 0.8713, 0.9774], ["Nb", 0.5756, 0.3443, 0.7591], ["O", 0.9748, 0.3152, 0.8747], ["O", 0.6745, 0.2492, 0.7955], ["O", 0.5776, 0.7944, 0.9404], ["O", 0.0754, 0.1517, 0.975], ["O", 0.7068, 0.828, 0.469], ["O", 0.4591, 0.3907, 0.7941], ["Nb", 0.1612, 0.273, 0.5499], ["O", 0.0252, 0.5546, 0.8861], ["O", 0.228, 0.3194, 0.4832], ["Sm", 0.7415, 0.8844, 0.916], ["O", 0.4361, 0.4674, 0.4689], ["O", 0.9297, 0.9733, 0.4723], ["Nb", 0.9605, 0.0082, 0.8386], ["O", 0.185, 0.339, 0.9162], ["O", 0.4145, 0.3809, 0.6553], ["O", 0.1226, 0.2693, 0.605], ["O", 0.5083, 0.0336, 0.6179], ["O", 0.2361, 0.9409, 0.7776], ["O", 0.6864, 0.2231, 0.8788], ["Sm", 0.1554, 0.6314, 0.751], ["Nb", 0.212, 0.8303, 0.8237], ["Sm", 0.6644, 0.2735, 0.5781], ["O", 0.5204, 0.27, 0.9549], ["O", 0.5998, 0.9886, 0.8821], ["O", 0.3214, 0.8984, 0.8547], ["O", 0.8185, 0.2221, 0.4786], ["O", 0.5271, 0.4649, 0.7181], ["O", 0.6775, 0.0905, 0.555], ["Nb", 0.6291, 0.0996, 0.8402], ["O", 0.037, 0.8781, 0.8085], ["Nb", 0.6697, 0.5838, 0.7147], ["O", 0.3602, 0.3879, 0.9927], ["Sm", 0.7077, 0.2428, 0.9419], ["O", 0.8514, 0.5907, 0.7262], ["Nb", 0.6511, 0.5831, 0.9132], ["Sm", 0.7591, 0.9948, 0.4984], ["Sm", 0.3393, 0.0151, 0.5876], ["O", 0.2878, 0.2017, 0.7777], ["O", 0.5959, 0.6427, 0.447], ["O", 0.834, 0.1163, 0.8325], ["O", 0.862, 0.2984, 0.9769], ["Sm", 0.1064, 0.27, 0.7622], ["O", 0.668, 0.0044, 0.7978], ["O", 0.141, 0.5878, 0.4507], ["O", 0.8509, 0.2081, 0.7061], ["Sm", 0.3615, 0.4329, 0.9251], ["O", 0.4669, 0.25, 0.5952], ["O", 0.2874, 0.1636, 0.8677], ["O", 0.067, 0.4195, 0.5299], ["Nb", 0.7997, 0.1123, 0.6651], ["O", 0.0795, 0.8007, 0.7307], ["O", 0.0442, 0.72, 0.9508], ["O", 0.5068, 0.8687, 0.7633], ["O", 0.3987, 0.585, 0.624], ["Nb", 0.6046, 0.7724, 0.7955], ["O", 0.7259, 0.0502, 0.9589]]}, "structure_after_r2scan": {"lattice_angstrom": [[11.361, 0.0, 0.0], [0.0, 11.361, 0.0], [0.0, 0.0, 33.394]], "sites_fractional": [["Ge", 0.0092, 0.0173, 0.4271], ["Ge", 0.2184, 0.2349, 0.4325], ["Ge", 0.0145, 0.5139, 0.4222], ["Ge", 0.239, 0.7129, 0.4252], ["Ge", 0.5277, 0.0121, 0.4239], ["Ge", 0.7491, 0.2254, 0.4258], ["Ge", 0.5035, 0.5123, 0.421], ["Ge", 0.7141, 0.7294, 0.4203], ["Ge", 0.1235, 0.3685, 0.383], ["Ge", 0.3733, 0.1308, 0.3902], ["Ge", 0.1247, 0.8706, 0.389], ["Ge", 0.3703, 0.6178, 0.3772], ["Ge", 0.6297, 0.3706, 0.3866], ["Ge", 0.8818, 0.1223, 0.3803], ["Ge", 0.62, 0.8736, 0.3771], ["Ge", 0.874, 0.6291, 0.3835], ["Ge", 0.9995, 0.2505, 0.3387], ["Ge", 0.252, 0.9987, 0.3444], ["Ge", 0.0011, 0.754, 0.3415], ["Ge", 0.2445, 0.4922, 0.3384], ["Ge", 0.4993, 0.2496, 0.3429], ["Ge", 0.7517, 0.0002, 0.3387], ["Ge", 0.4944, 0.7477, 0.3374], ["Ge", 0.7512, 0.4972, 0.3416], ["Ge", 0.125, 0.125, 0.2977], ["Ge", 0.375, 0.375, 0.2977], ["Ge", 0.125, 0.625, 0.2977], ["Ge", 0.375, 0.875, 0.2977], ["Ge", 0.625, 0.125, 0.2977], ["Ge", 0.875, 0.375, 0.2977], ["Ge", 0.625, 0.625, 0.2977], ["Ge", 0.875, 0.875, 0.2977], ["Ge", 0.0, 0.0, 0.2552], ["Ge", 0.25, 0.25, 0.2552], ["Ge", 0.0, 0.5, 0.2552], ["Ge", 0.25, 0.75, 0.2552], ["Ge", 0.5, 0.0, 0.2552], ["Ge", 0.75, 0.25, 0.2552], ["Ge", 0.5, 0.5, 0.2552], ["Ge", 0.75, 0.75, 0.2552], ["Ge", 0.125, 0.375, 0.2126], ["Ge", 0.375, 0.125, 0.2126], ["Ge", 0.125, 0.875, 0.2126], ["Ge", 0.375, 0.625, 0.2126], ["Ge", 0.625, 0.375, 0.2126], ["Ge", 0.875, 0.125, 0.2126], ["Ge", 0.625, 0.875, 0.2126], ["Ge", 0.875, 0.625, 0.2126], ["Ge", 0.0, 0.25, 0.1701], ["Ge", 0.25, 0.0, 0.1701], ["Ge", 0.0, 0.75, 0.1701], ["Ge", 0.25, 0.5, 0.1701], ["Ge", 0.5, 0.25, 0.1701], ["Ge", 0.75, 0.0, 0.1701], ["Ge", 0.5, 0.75, 0.1701], ["Ge", 0.75, 0.5, 0.1701], ["Ge", 0.125, 0.125, 0.1276], ["Ge", 0.375, 0.375, 0.1276], ["Ge", 0.125, 0.625, 0.1276], ["Ge", 0.375, 0.875, 0.1276], ["Ge", 0.625, 0.125, 0.1276], ["Ge", 0.875, 0.375, 0.1276], ["Ge", 0.625, 0.625, 0.1276], ["Ge", 0.875, 0.875, 0.1276], ["Ge", 0.0047, 0.9971, 0.0853], ["Ge", 0.2448, 0.2539, 0.0841], ["Ge", 0.9936, 0.5055, 0.0847], ["Ge", 0.2477, 0.756, 0.0824], ["Ge", 0.4983, 0.0039, 0.0838], ["Ge", 0.747, 0.2514, 0.0863], ["Ge", 0.4928, 0.5102, 0.0857], ["Ge", 0.7488, 0.7522, 0.0848], ["Ge", 0.1117, 0.3787, 0.0425], ["Ge", 0.3706, 0.1286, 0.0408], ["Ge", 0.1276, 0.8843, 0.0365], ["Ge", 0.3851, 0.6466, 0.0392], ["Ge", 0.6198, 0.3812, 0.0467], ["Ge", 0.8765, 0.1251, 0.0473], ["Ge", 0.6275, 0.8792, 0.0423], ["Ge", 0.8733, 0.633, 0.0398], ["Ge", 0.0019, 0.2321, 0.003], ["Ge", 0.2691, 0.9991, 0.9933], ["Ge", 0.9786, 0.7761, 0.9955], ["Ge", 0.2544, 0.5036, 0.0086], ["Ge", 0.476, 0.2839, 0.0041], ["Ge", 0.7731, 0.9895, 0.0033], ["Ge", 0.5103, 0.7784, 0.9917], ["Ge", 0.7162, 0.5261, 0.0046], ["O", 0.3226, 0.7193, 0.4691], ["O", 0.0442, 0.0877, 0.7915], ["Sm", 0.8136, 0.3165, 0.8376], ["Sm", 0.4124, 0.0246, 0.7638], ["O", 0.9691, 0.6418, 0.7768], ["O", 0.9665, 0.0848, 0.6377], ["O", 0.2967, 0.812, 0.6075], ["O", 0.5578, 0.7714, 0.6153], ["Sm", 0.2728, 0.5179, 0.4982], ["O", 0.2564, 0.6758, 0.8002], ["O", 0.4325, 0.0117, 0.6997], ["O", 0.183, 0.3779, 0.8197], ["O", 0.1106, 0.7536, 0.8666], ["O", 0.001, 0.0452, 0.8798], ["O", 0.7099, 0.4265, 0.7446], ["O", 0.678, 0.8342, 0.5396], ["O", 0.6182, 0.6222, 0.9778], ["O", 0.4568, 0.8648, 0.5536], ["O", 0.2674, 0.0356, 0.9412], ["O", 0.1061, 0.072, 0.7096], ["Nb", 0.07, 0.963, 0.7478], ["O", 0.7065, 0.4417, 0.882], ["Nb", 0.1148, 0.1677, 0.6471], ["O", 0.6914, 0.1916, 0.6318], ["Nb", 0.1641, 0.6636, 0.9145], ["O", 0.0118, 0.2051, 0.5189], ["O", 0.5098, 0.7353, 0.8344], ["O", 0.9261, 0.4552, 0.4604], ["O", 0.6762, 0.7353, 0.7159], ["O", 0.6542, 0.102, 0.44], ["O", 0.8479, 0.8805, 0.858], ["O", 0.2242, 0.5505, 0.9588], ["Sm", 0.4062, 0.9166, 0.9109], ["Sm", 0.7589, 0.12, 0.752], ["O", 0.5056, 0.5611, 0.9005], ["O", 0.7564, 0.684, 0.8968], ["O", 0.4566, 0.1405, 0.829], ["O", 0.0509, 0.456, 0.7445], ["O", 0.1204, 0.2854, 0.6826], ["O", 0.8974, 0.9656, 0.7504], ["O", 0.7058, 0.0039, 0.6941], ["O", 0.5186, 0.9429, 0.4706], ["O", 0.4884, 0.6528, 0.6858], ["O", 0.2598, 0.5441, 0.6982], ["Sm", 0.8583, 0.7715, 0.7382], ["Nb", 0.3989, 0.5199, 0.6742], ["O", 0.4027, 0.6384, 0.5401], ["O", 0.554, 0.4241, 0.5689], ["Nb", 0.8903, 0.4781, 0.7608], ["O", 0.8411, 0.5021, 0.8144], ["O", 0.747, 0.4561, 0.9576], ["Nb", 0.4171, 0.7225, 0.5892], ["O", 0.2649, 0.1022, 0.6396], ["O", 0.1189, 0.1191, 0.4433], ["Sm", 0.1119, 0.1594, 0.9186], ["Sm", 0.413, 0.5532, 0.8313], ["O", 0.2524, 0.5486, 0.8804], ["Nb", 0.1095, 0.4142, 0.8706], ["O", 0.2826, 0.7631, 0.9219], ["O", 0.2505, 0.1248, 0.5382], ["Sm", 0.548, 0.8596, 0.6822], ["O", 0.3936, 0.8952, 0.9841], ["Nb", 0.9276, 0.3481, 0.5067], ["O", 0.8993, 0.3068, 0.7731], ["O", 0.5516, 0.5875, 0.7746], ["O", 0.2906, 0.3849, 0.5528], ["O", 0.546, 0.2065, 0.7298], ["Nb", 0.3178, 0.2537, 0.827], ["Sm", 0.5177, 0.7594, 0.4956], ["O", 0.6777, 0.5222, 0.6565], ["Sm", 0.9061, 0.6885, 0.8414], ["O", 0.8236, 0.3648, 0.5473], ["O", 0.3977, 0.3633, 0.862], ["Nb", 0.4153, 0.3824, 0.5903], ["O", 0.7511, 0.7543, 0.7954], ["O", 0.7552, 0.9433, 0.6186], ["Sm", 0.4785, 0.1623, 0.6608], ["Nb", 0.6319, 0.9245, 0.5833], ["O", 0.8616, 0.8747, 0.9768], ["Nb", 0.5614, 0.3456, 0.7585], ["O", 0.9917, 0.3013, 0.8701], ["O", 0.6511, 0.2578, 0.7988], ["O", 0.5589, 0.8126, 0.9416], ["O", 0.1124, 0.1335, 0.9869], ["O", 0.7239, 0.7956, 0.4666], ["O", 0.4294, 0.3838, 0.7883], ["Nb", 0.16, 0.2566, 0.5395], ["O", 0.0221, 0.5496, 0.8819], ["O", 0.2286, 0.3084, 0.4788], ["Sm", 0.7321, 0.883, 0.9136], ["O", 0.4281, 0.4702, 0.4636], ["O", 0.9209, 0.9784, 0.4667], ["Nb", 0.9418, 0.0014, 0.8325], ["O", 0.182, 0.3473, 0.9158], ["O", 0.4017, 0.3573, 0.6489], ["O", 0.1189, 0.2474, 0.5954], ["O", 0.5097, 0.0003, 0.6199], ["O", 0.2261, 0.9199, 0.7731], ["O", 0.6939, 0.1971, 0.8779], ["Sm", 0.144, 0.6331, 0.7437], ["Nb", 0.2023, 0.8205, 0.8222], ["Sm", 0.6664, 0.258, 0.5692], ["O", 0.5265, 0.2845, 0.9539], ["O", 0.587, 0.9794, 0.8777], ["O", 0.3113, 0.8987, 0.8501], ["O", 0.8065, 0.2488, 0.4741], ["O", 0.5133, 0.4429, 0.7104], ["O", 0.6602, 0.0651, 0.5503], ["Nb", 0.6133, 0.0972, 0.8387], ["O", 0.0325, 0.8644, 0.8078], ["Nb", 0.6562, 0.5632, 0.7053], ["O", 0.3584, 0.3878, 0.9937], ["Sm", 0.7267, 0.2548, 0.9395], ["O", 0.8363, 0.5762, 0.7168], ["Nb", 0.664, 0.5603, 0.9154], ["Sm", 0.7409, 0.9769, 0.4919], ["Sm", 0.339, 0.0042, 0.5835], ["O", 0.2813, 0.1931, 0.7744], ["O", 0.5944, 0.6338, 0.4385], ["O", 0.8101, 0.1003, 0.8213], ["O", 0.9213, 0.2584, 0.9588], ["Sm", 0.0964, 0.2579, 0.7515], ["O", 0.6152, 0.0124, 0.7901], ["O", 0.1382, 0.5949, 0.445], ["O", 0.8488, 0.1869, 0.6971], ["Sm", 0.3703, 0.4249, 0.9244], ["O", 0.4589, 0.2215, 0.5894], ["O", 0.2357, 0.1674, 0.8624], ["O", 0.0727, 0.4192, 0.5237], ["Nb", 0.8013, 0.0902, 0.6564], ["O", 0.0606, 0.8092, 0.7233], ["O", 0.0384, 0.7204, 0.9506], ["O", 0.4899, 0.8383, 0.7529], ["O", 0.3887, 0.5588, 0.6165], ["Nb", 0.5851, 0.7433, 0.786], ["O", 0.7209, 0.0544, 0.9584]]}, "definitions": "The barrier for holes is the channel's valence edge less the insulator's, and that for electrons is the insulator's conduction edge less the channel's. By our own rule, the glass's valence edge passes over one filled level for every 20 anions, which in oxides usually puts it 0.2 to 0.7 eV under the highest, and with nitrogen can put it further. Its conduction edge passes over up to as many empty levels that are spread over fewer than ten atoms.", "run_times": ["r²SCAN and HSE06 on the channel's crystal in our DFT code (8 atoms): 44 s on 16 vCPUs (Intel Xeon).", "melt, quench and vibrations of the glass with PET-MAD, 6 runs (96 atoms): 1,449 to 2,962 s each on 4 vCPUs (AMD EPYC).", "r²SCAN relaxation of the glass in our DFT code, 6 runs (96 atoms): 382 to 1,274 s each on 16 vCPUs (Intel Xeon).", "levels of the glass in our DFT code, once with HSE06 and twice with dielectric-dependent PBE0, 6 runs (96 atoms): 202 to 766 s each on 16 vCPUs (AMD EPYC, Intel Xeon).", "melt and quench of the insulator on the channel with PET-MAD, 10 runs (224 atoms): 546 to 1,576 s each on 16 vCPUs (AMD EPYC, Intel Xeon).", "r²SCAN relaxation of the stack in our DFT code, 10 runs (224 atoms): 318 to 678 s each on 16 vCPUs (AMD EPYC, Intel Xeon)."]}